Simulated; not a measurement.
{"formula": "TlSn2Br6", "space_group": "C2/m", "property": "orbital make-up of the electronic states", "method": {"name": "r²SCAN+rVV10, with Löwdin's projections of the states", "program": "our DFT code", "known_error": "In our tests on 61 crystals, our DFT code and VASP agreed within 0.05 eV on a centre and 1 point on a share nine times in ten, but another choice of orbitals often changes a share by 10 to 60% of itself, and typically moves a centre by 0.1 eV, or by 0.3 for an early metal's d and 0.7 for a metal's p."}, "notes": ["Our DFT code projects the states on free atoms' orbitals, made orthogonal by Löwdin's method, and our own script averages over energy, so counts and shares are approximate.", "A shell's centre is the mean energy of the middle 80% of its filled states, over all its element's atoms, and its marks are the means around their 10% and 90% points. Its count includes its share of the bonds, so a formally empty shell has one too.", "Energies are from the Fermi level, and states are counted down to −17 eV. A shell may have gaps between its marks, so its centre is a mean and needn't be a level. Weight in a distant band can pull a mark far out, and the centre too.", "Densities of states are of both spins, and are converged to about 5%, except beside narrow peaks and in dips. Those at the Fermi level are averaged over about 0.1 eV, so beside a steep edge they take in its tail.", "The rest of the states lies in shells that aren't named, such as most elements' outer s, or in no orbital, as between the atoms.", "These states are calculated without spin–orbit coupling, which would split Br 4p, Sn 5p and Tl 6p."], "caution": "The crystal's structure or ground state is in some doubt; see the notes after the results.", "structure": {"cell": {"a": 13.392, "b": 5.458, "c": 10.313, "beta": 122.02}, "sites": [["Tl", "2a", 0, 0, 0], ["Sn", "4i", 0.197, 0, 0.6742], ["Br", "4i", 0.0067, 0, 0.6862], ["Br", "4i", 0.2897, 0, 0.367], ["Br", "4i", 0.3422, 0, 0.9732]], "relaxed_in": "r²SCAN+rVV10", "starting_structure": "a calculated one from the Alexandria database"}, "values": {"filled_shells": {"Tl 6s": {"electrons_per_atom": 2.0, "centre_eV": -4.18, "lower_mark_eV": -5.3, "upper_mark_eV": -1.2}, "Tl 6p": {"electrons_per_atom": 0.8, "centre_eV": null, "lower_mark_eV": null, "upper_mark_eV": -2.1}, "Sn 5s": {"electrons_per_atom": 1.7, "centre_eV": -5.94, "lower_mark_eV": -10.1, "upper_mark_eV": -0.8}, "Sn 5p": {"electrons_per_atom": 1.7, "centre_eV": null, "lower_mark_eV": null, "upper_mark_eV": -1.4}, "Br 4p": {"electrons_per_atom": 5.3, "centre_eV": -2.68, "lower_mark_eV": -4.9, "upper_mark_eV": -1.5}}, "states_at_the_fermi_level_per_eV_per_atom": 0.13, "mean_states_per_eV_per_atom_in_ranges_from_the_fermi_level": {"−1.5 to 0 eV": 0.33, "−0.3 to 0 eV": 0.14, "0 to 0.3 eV": 0.14, "0 to 1.5 eV": 0.074}, "shares_at_the_fermi_level_percent": {"Br 4p": 51, "Sn 5s": 32, "Sn 5p": 14, "Tl 6p": 1, "the rest": 3}, "states_at_the_fermi_level_per_eV_per_atom_of_its_element": {"Tl 6s": 0.004, "Tl 6p": 0.008, "Sn 5s": 0.19, "Sn 5p": 0.08, "Br 4p": 0.1}}, "ground_state": {"method": "r²SCAN+rVV10", "program": "our DFT code", "energy_above_hull_meV_per_atom": 91, "magnetic_order": "none"}, "notes_on_the_results": {"notes": ["Part of Tl 6p lies far down, among the s bands, which pull its lower mark down to −15.1 eV, and can pull its centre too, which comes out at −5.03 eV, so neither is given as a value.", "Part of Sn 5p lies far down, among the s bands, which pull its lower mark down to −15.1 eV, and can pull its centre too, which comes out at −5.06 eV, so neither is given as a value.", "Within 1.5 eV of the Fermi level the density of states, per eV and atom and averaged over about 0.1 eV, is highest (0.77) at −1.10 eV. Within 1.5 eV of the Fermi level it is lowest (0.000) at the upper end of that range.", "The remaining notes are on the crystal's structure and ground state.", "The crystal's relaxation moved far from the starting structure.", "In our runs, under 1% of the halogen-rich crystals that began from a measured structure were metals without moments. So the real crystal may distort, split its valences or take moments, and have a gap, though HSE06 seldom opened one in such a metal's own structure."]}, "run_times": {"this_property": ["Our DFT code, r²SCAN+rVV10 single point with density of states (9 atoms, 8×8×8 k-mesh, 14×14×14 k-mesh for the density of states): 41 s on 16 vCPUs (AMD EPYC)."]}}